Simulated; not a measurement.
{"formula": "Ga3O3(PO4)", "space_group": "R3m", "property": "point defect", "of": {"defect": "Cl on O's site", "site": ["O", "9b", 0.207, 0.793, 0.772]}, "method": {"name": "r²SCAN supercell at one k-point, searched from several starting structures in PBEsol, relaxed in VASP, given its energies by single points in our DFT code, corrected for its size, and set against HSE06's band edges", "program": "VASP 6.6.1 for the supercells' structures, with our DFT code for their energies, our DFT code for the band edges and the permittivity, and pydefect 0.10.1 for the correction", "known_error": "Twenty donors' levels were 0.15 eV from measured ones on average, but the seven deeper than 0.1 eV were 0.4 off and the worst 1.4; formation energies were 0.5 eV off for Schottky and Frenkel pairs, nearly all in halides, and a like calculation of neutral oxygen vacancies was 0.8 eV off. All those tests but the oxygen vacancies' had VASP's energies for the supercells, and not our DFT code's. The cells weren't relaxed again in our DFT code, which would usually change the energies only slightly."}, "notes": ["The remaining notes are on the crystal's structure and ground state.", "The gap in r²SCAN is typically 20 to 30% too narrow, by our tests."], "caution": "Some of these results are doubtful; see the notes after them.", "values": {"host_band_gap_eV": 5.43, "stable_charges": [1, 0], "transition_levels": [{"charges": "+1/0", "above_valence_band_eV": 5.37, "below_conduction_band_eV": 0.06, "kind": "shallow donor"}], "formation_energy_with_fermi_level_at_valence_band_top_eV": {"+1": -2.11, "0": 3.26, "-1": 8.86}, "formation_energy_with_fermi_level_in_mid_gap_eV": 0.61, "growth_for_these_energies": {"favours_the_defect": "most", "chemical_potentials_from_elements_at_0_K_eV": {"Cl": -1.65, "O": -3.21}, "in_equilibrium_with": ["solid GaPO₄ from the Materials Project", "solid GaP from the Materials Project", "solid GaOCl from the Materials Project"]}}, "structure": {"cell": {"a": 7.904, "c": 6.739}, "sites": [["Ga", "9b", 0.1299, 0.8701, 0], ["P", "3a", 0, 0, 0.5894], ["O", "3a", 0, 0, 0.8238], ["O", "9b", 0.207, 0.793, 0.772], ["O", "9b", 0.2265, 0.7735, 0.1965]], "relaxed_in": "r²SCAN", "starting_structure": "a measured one from the Crystallography Open Database"}, "ground_state": {"method": "r²SCAN", "program": "our DFT code", "energy_above_hull_meV_per_atom": 0, "magnetic_order": "none"}, "notes_on_the_results": {"notes": ["Charges from +1 to −1 were calculated, in a supercell of 88 atoms whose images lie 10.2 Å apart. There, at one mean-value k-point, away from Γ, VASP relaxed 13 defect structures with PBEsol, and then, with r²SCAN, the best at each charge that the defect held. A relaxation stops, often at its first step in the second functional, once it is predicted to gain under 4 meV more in the first or 8 meV in the second, and that gain is counted. One that runs out of steps may have up to 50 meV left. The size correction (after Kumagai and Oba) uses a static permittivity of 7.6 to 9.4 by axis. Of three sites it is on the one that is lowest at a charge of +1, by 1.11 and 2.72 eV in PBEsol. Its other charges were started only there, and on another site its levels may differ.", "Aligned by the mean electrostatic potential, HSE06's valence-band top lies 0.85 eV below r²SCAN's, and its conduction-band bottom 0.39 eV above r²SCAN's, whose gap is 4.20 eV with the supercell's settings. Unless it is said below, a deep level stays put while those edges move, so its depth changes by that edge's shift.", "The formation energies and levels are from single points in our DFT code with r²SCAN, at the same k-point, on the structures that VASP relaxed: the perfect cell's and the defect's at charges of +1 and −1, and also as the trapped electron distorts it. The elements' energies are our DFT code's too, as the chemical potentials are. The structures, the spins, the orbitals that decide which states count and the band masses are VASP's. So are r²SCAN's own gap and band edges above.", "The level (+1/0) is shallow: no deeper state of its electron was found by a search that began in PBEsol, and a hydrogen-like model with a calculated band mass of 0.36 free-electron masses binds it by roughly 0.063 eV. No negative state was found to be stable in the gap (though the crossing (+1/−1) lies only 0.05 eV inside the conduction band).", "At a charge of +1, it has 3 Ga at 2.21 to 2.45 Å and 1 O at 2.59 Å, where O had 3 Ga at 1.86 to 1.89 Å and 1 O at 2.57 Å, and lies 0.3 Å off the site.", "At a charge of −1 it or the atoms near it can rearrange, but the best such structure that was found misses being stable by 0.17 eV where it comes nearest: it has 2 Ga at 2.26 to 2.30 Å and 1 O at 2.75 Å, where O had 3 Ga at 1.86 to 1.89 Å and 1 O at 2.86 Å (of which 1 Ga is now 2.97 Å away), and lies 0.3 Å off the site, and one Ga atom has moved 1.3 Å away from the defect's site.", "At a charge of −1 the extra electrons spread widely from each of the search's usual starting structures that settled in PBEsol, whose conduction band lies too low. So four distorted starting structures were relaxed again at a k-point where that band lies 1.03 eV higher. The lowest structure that kept those electrons localised was relaxed in r²SCAN at the usual k-point, and kept them there too.", "Cl₂ and O₂ are taken as no richer than at 1000 K and 1 bar, and all else is at 0 K. With the Fermi level less than 2.11 eV above the valence-band top its energy is below zero, so it would form until it had pushed the Fermi level back. The supercell's shape and volume were held, and the strain around this Cl reaches its images, so the formation energies may be too high or too low.", "Only the nearest neighbours are listed, so longer bonds may be left out. HSE06 often makes so wide a gap too narrow, by a few tenths of an eV or, in the widest, by over 2 eV, so levels may lie further from one edge or both than is given, and one just inside the true gap may be missed. The edges' error also passes into the formation energies of charged states, and of those with a shallow or localised carrier."]}, "run_times": {"this_property": ["Our DFT code, r²SCAN single point, 5 runs: from 9 s (11 atoms, 100 k-points) to 25 s (88 atoms, 1 k-point, charged cell) on 4 vCPUs, summing to 1.8 min.", "Our DFT code, HSE06 single point with band energies (11 atoms, 54 k-points, bands at 3 k-points): 27 s on 16 vCPUs (AMD EPYC).", "Our DFT code, r²SCAN single point with band energies, 2 runs (11 atoms, 160 k-points): 10 s (bands at 18 k-points) and 14 s (bands at 4 k-points) on 4 vCPUs.", "Our DFT code, r²SCAN DFPT Γ-point phonons, permittivity and Born charges with their ground state (11 atoms, 100 k-points, further k-points of its own for the field's response): 19 s on 16 vCPUs (AMD EPYC).", "pydefect, finite-size charge corrections, 20 runs: 2 to 5 s each on 4 vCPUs (AMD EPYC), summing to 55 s.", "Its runs, timed or not, include those on the perfect crystal, and any on an element, but not those behind its hull of competing phases."]}}